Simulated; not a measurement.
{"material": "amorphous SiO₂/largely crystalline HfO₂ with an oxide layer of 75% Bi and 25% La", "family": "dipole layers between amorphous silica and largely crystalline hafnia", "design": {"dopant": "La", "codopant": "Bi", "share": 75}, "added_cations_1e14_per_cm2": {"Bi": 5.44, "La": 1.81}, "method": "Learned potentials made this structure. NEP89 quenched the two films, and PET-MAD relaxed them, and then, with every mass set to 25 u, melted the middle of the stack at 5000 K, held it at 3200 K for 4.5 ps, cooled it to 1400 K in 9 ps and then to 100 K, and relaxed it. r²SCAN at 500 eV (PAW, Γ point, dipole correction) then relaxed it for up to 12 steps, towards 0.12 eV/Å. Atoms tagged 0 stayed where the potentials put them, and those tagged 2 moved as one body. The undoped stacks' and crystalline oxides' values were calculated beforehand in the DFT code, with the same PAW files. A threshold shift is the vacuum step of a blank, which is the same stack with a layer of HfO₂, less this stack's.", "check_against_measurements": "This method missed its check: for six elements, differences between mean shifts were 0.32 V off, where 0.25 was allowed and predicting no change gives 0.44. That supports a large change's direction, and not its size. The other quantities are unchecked. No measured shift was compared for Bi.", "limits": "There is no silicon channel, gate metal or fixed charge, and the layer was put at the interface by hand. The potentials have no explicit long-range electrostatics. PET-MAD's energies favour large dipoles more than r²SCAN's do, so it probably exaggerates differences between layers. The slab's free faces can set its gap. The melt's height is fixed by an assumed volume for each oxide, which the added thickness mostly repeats.", "note": "This is one small glass. Its step scatters from glass to glass by 0.6 to 1.2 V, depending on the layer, so only the mean of many is a prediction. A state's shares are as the DFT code divides it among the atoms, and another division would give other shares.", "zero_of_the_shifts": "The blank only adds HfO₂ to HfO₂, which should shift nothing, yet its vacuum step lies 0.26 ± 0.05 V from that of the stack with no layer, for an unknown cause. So the zero of these shifts is unsure by about that much, and those from the blank were mostly more negative than the measured ones.", "threshold_shift_of_all_cells_V": {"mean": -0.705, "standard_error": 0.06, "cells": 126, "mean_from_the_stack_with_no_layer": -0.448}, "r2SCAN": {"vacuum_step_hafnia_less_silica_eV": -1.308, "slab_gap_eV": 3.555, "highest_filled_state_shares": {"O": 0.8, "Si": 0.01, "Hf": 0.02, "Bi": 0.16, "La": 0.0}, "lowest_empty_state_shares": {"O": 0.42, "Si": 0.01, "Hf": 0.04, "Bi": 0.53, "La": 0.0}, "threshold_shift_V": -0.081, "largest_force_left_eV_per_angstrom": 0.061, "dopants": {"Bi": {"effective_coordination_number": 3.48, "oxygen_bond_angstrom": 2.173, "share_of_its_oxygens_on_Si": 0.24, "share_of_its_oxygens_on_Hf": 0.65}, "La": {"effective_coordination_number": 5.84, "oxygen_bond_angstrom": 2.443, "share_of_its_oxygens_on_Si": 0.27, "share_of_its_oxygens_on_Hf": 0.55}}, "Si_O_Si_bridges": 44, "oxygens_on_one_Si": 8, "O_O_bonds": 0}, "structure_from_the_learned_potentials": {"cell_angstrom": [10.5, 10.5, 30.0], "elements": "O O O Si O O Si Si O O O O O O Si O O Si Si O O O Si O O Si Si Si Si O O O Si Si O O O O O O O O O Si O Si O O O O O O Si Si Si O Si O Si O Si O O Si O Si Si O O O O O O O Hf O O O Hf O O O Hf O O O O Hf Hf Hf O Hf Hf Hf O Hf Hf O Hf O Hf Hf O O O Hf Hf O O O O O Hf O O O Hf O O O Hf Hf O Hf O Hf Hf O O O O O O O O O Hf O O O O O O O O Bi Bi Bi Bi O O La O Bi O O O O O O O O Bi La", "tags": "00101011101100111000011000001111010101111000110011001100011111110000110021212221121112122211212111211121221221111212221222212111111222112222121211111111111111111111", "positions_angstrom": [[1.993, 1.491, 9.065], [4.124, 2.274, 7.668], [0.394, 6.688, 12.328], [9.264, 4.665, 6.143], [7.584, 8.536, 12.572], [5.684, 2.677, 5.636], [4.942, 9.896, 9.717], [3.796, 3.928, 11.416], [8.082, 0.745, 10.566], [8.797, 4.752, 7.698], [5.848, 7.639, 15.137], [0.95, 5.74, 9.899], [2.145, 7.383, 8.128], [10.11, 0.345, 8.82], [5.998, 5.653, 10.442], [8.747, 8.804, 10.183], [3.544, 3.542, 9.876], [0.971, 0.713, 8.057], [4.201, 2.12, 6.062], [4.209, 0.537, 5.7], [8.827, 8.846, 6.153], [0.998, 9.244, 12.714], [8.711, 10.262, 9.429], [0.707, 1.694, 6.774], [6.186, 9.282, 6.132], [2.077, 8.446, 6.895], [9.853, 7.606, 6.463], [4.667, 9.713, 6.52], [4.863, 1.103, 12.086], [4.737, 7.687, 12.76], [10.255, 4.409, 11.875], [6.606, 4.69, 9.28], [0.854, 7.152, 9.092], [9.626, 3.072, 11.223], [7.365, 2.613, 7.767], [5.237, 4.689, 11.535], [4.688, 10.034, 8.109], [4.933, 0.851, 10.452], [2.594, 7.203, 11.644], [0.808, 8.327, 10.214], [3.916, 0.141, 12.906], [10.065, 7.369, 8.089], [2.804, 2.816, 5.489], [7.881, 3.848, 8.685], [4.023, 2.556, 12.277], [7.944, 1.182, 12.151], [1.689, 9.894, 7.5], [1.978, 3.761, 7.766], [0.276, 1.979, 11.26], [7.234, 6.617, 10.877], [3.549, 8.567, 6.22], [7.71, 10.076, 8.156], [4.068, 7.695, 11.267], [0.977, 5.374, 11.501], [2.926, 2.761, 8.635], [8.186, 3.61, 5.47], [1.425, 3.113, 6.38], [6.219, 9.032, 10.263], [7.451, 8.24, 11.003], [4.768, 6.699, 10.168], [4.478, 7.205, 14.334], [8.366, 2.751, 12.22], [6.391, 1.11, 12.632], [1.187, 8.003, 11.76], [9.304, 6.249, 5.727], [7.235, 2.443, 6.145], [7.643, 9.903, 6.546], [7.726, 0.898, 5.854], [8.933, 3.375, 9.792], [2.385, 4.6, 11.933], [0.268, 4.088, 5.81], [0.856, 7.983, 5.911], [8.31, 4.815, 24.477], [4.238, 8.272, 20.883], [1.766, 3.062, 24.101], [9.22, 10.064, 18.511], [8.308, 1.315, 24.473], [0.294, 10.063, 22.716], [9.681, 8.312, 23.002], [9.562, 1.318, 20.918], [4.681, 10.044, 19.031], [0.292, 3.064, 22.714], [2.851, 9.978, 20.09], [9.092, 4.823, 20.717], [3.224, 7.895, 15.158], [3.017, 10.07, 22.518], [9.542, 8.338, 20.945], [1.766, 10.063, 24.103], [1.767, 6.561, 24.097], [7.017, 6.562, 24.105], [1.436, 6.546, 17.458], [8.348, 2.885, 20.332], [4.433, 8.315, 23.0], [8.549, 10.073, 20.408], [3.061, 8.315, 24.469], [5.479, 1.449, 19.201], [5.544, 8.139, 19.277], [4.191, 4.778, 20.843], [7.013, 3.062, 24.102], [8.004, 9.723, 15.595], [2.793, 3.001, 20.385], [1.922, 8.238, 16.713], [0.618, 1.314, 24.529], [9.2, 2.65, 18.571], [3.061, 4.812, 24.468], [9.68, 1.313, 23.002], [7.705, 2.76, 16.993], [5.869, 8.316, 24.53], [5.542, 3.062, 22.712], [6.304, 1.253, 17.376], [4.164, 1.375, 20.866], [7.096, 1.099, 20.291], [8.845, 8.497, 17.175], [3.019, 6.564, 22.514], [0.18, 9.081, 16.349], [5.545, 6.564, 22.715], [4.428, 1.312, 23.002], [0.62, 4.816, 24.527], [1.747, 4.775, 19.933], [8.268, 10.063, 22.518], [7.016, 10.063, 24.102], [9.678, 4.813, 23.002], [8.311, 8.313, 24.475], [2.753, 6.604, 20.411], [0.62, 8.31, 24.528], [5.207, 4.86, 18.985], [8.349, 6.763, 20.371], [6.685, 3.377, 19.138], [9.095, 7.049, 18.549], [0.943, 3.435, 16.92], [4.082, 3.03, 18.815], [8.267, 6.563, 22.519], [0.295, 6.562, 22.708], [5.868, 4.813, 24.526], [6.518, 3.247, 15.339], [6.528, 6.236, 19.624], [4.432, 4.813, 22.998], [5.867, 1.312, 24.528], [3.014, 3.058, 22.515], [3.059, 1.314, 24.478], [1.236, 1.559, 14.838], [8.264, 3.066, 22.518], [1.814, 1.319, 19.769], [5.547, 10.064, 22.709], [7.111, 8.589, 20.375], [5.979, 9.746, 15.945], [9.205, 9.002, 13.856], [10.493, 3.168, 15.034], [7.379, 5.739, 15.228], [9.174, 1.863, 16.035], [6.684, 8.602, 17.599], [1.715, 0.931, 12.675], [3.747, 9.07, 10.456], [0.116, 5.021, 18.197], [2.285, 9.687, 18.037], [4.455, 5.568, 14.332], [1.78, 8.281, 20.265], [4.057, 6.673, 18.851], [5.406, 5.011, 17.009], [9.008, 0.45, 13.104], [8.459, 4.631, 16.705], [8.813, 7.153, 15.645], [4.536, 3.832, 15.527], [0.438, 1.004, 17.641]]}, "structure_after_r2SCAN": {"cell_angstrom": [10.5, 10.5, 30.0], "elements": "O O O Si O O Si Si O O O O O O Si O O Si Si O O O Si O O Si Si Si Si O O O Si Si O O O O O O O O O Si O Si O O O O O O Si Si Si O Si O Si O Si O O Si O Si Si O O O O O O O Hf O O O Hf O O O Hf O O O O Hf Hf Hf O Hf Hf Hf O Hf Hf O Hf O Hf Hf O O O Hf Hf O O O O O Hf O O O Hf O O O Hf Hf O Hf O Hf Hf O O O O O O O O O Hf O O O O O O O O Bi Bi Bi Bi O O La O Bi O O O O O O O O Bi La", "tags": "00101011101100111000011000001111010101111000110011001100011111110000110021212221121112122211212111211121221221111212221222212111111222112222121211111111111111111111", "positions_angstrom": [[1.993, 1.491, 9.065], [4.124, 2.274, 7.668], [0.48, 6.668, 12.349], [9.264, 4.665, 6.143], [7.444, 8.574, 12.518], [5.684, 2.677, 5.636], [4.915, 9.934, 9.704], [3.811, 3.939, 11.405], [8.053, 0.802, 10.498], [8.797, 4.752, 7.698], [5.727, 7.593, 14.942], [0.926, 5.725, 9.871], [2.145, 7.383, 8.128], [10.11, 0.345, 8.82], [5.982, 5.68, 10.349], [8.721, 8.837, 10.198], [3.557, 3.527, 9.876], [0.971, 0.713, 8.057], [4.201, 2.12, 6.062], [4.209, 0.537, 5.7], [8.827, 8.846, 6.153], [1.185, 9.192, 12.7], [8.704, 10.28, 9.418], [0.707, 1.694, 6.774], [6.186, 9.282, 6.132], [2.077, 8.446, 6.895], [9.853, 7.606, 6.463], [4.667, 9.713, 6.52], [4.927, 1.128, 12.103], [4.734, 7.697, 12.563], [10.229, 4.45, 11.838], [6.593, 4.681, 9.235], [0.854, 7.152, 9.092], [9.644, 3.09, 11.201], [7.365, 2.613, 7.767], [5.213, 4.767, 11.474], [4.688, 10.034, 8.109], [4.93, 0.871, 10.467], [2.62, 7.105, 11.459], [0.777, 8.316, 10.223], [3.996, 0.176, 12.949], [10.065, 7.369, 8.089], [2.804, 2.816, 5.489], [7.881, 3.848, 8.685], [4.116, 2.601, 12.294], [8.002, 1.169, 12.101], [1.689, 9.894, 7.5], [1.978, 3.761, 7.766], [0.33, 2.043, 11.214], [7.212, 6.638, 10.804], [3.549, 8.567, 6.22], [7.71, 10.076, 8.156], [4.064, 7.681, 11.085], [0.993, 5.36, 11.469], [2.926, 2.761, 8.635], [8.186, 3.61, 5.47], [1.425, 3.113, 6.38], [6.17, 9.032, 10.2], [7.391, 8.263, 10.955], [4.774, 6.712, 9.974], [4.38, 7.183, 14.101], [8.425, 2.736, 12.234], [6.462, 1.087, 12.622], [1.263, 7.962, 11.731], [9.304, 6.249, 5.727], [7.235, 2.443, 6.145], [7.643, 9.903, 6.546], [7.726, 0.898, 5.854], [8.914, 3.379, 9.797], [2.37, 4.548, 11.914], [0.268, 4.088, 5.81], [0.856, 7.983, 5.911], [8.246, 4.883, 24.052], [4.173, 8.335, 20.465], [1.702, 3.13, 23.676], [9.166, 10.118, 18.12], [8.244, 1.384, 24.048], [0.23, 10.132, 22.291], [9.617, 8.381, 22.577], [9.494, 1.375, 20.499], [4.619, 10.11, 18.627], [0.228, 3.133, 22.289], [2.802, 10.05, 19.693], [9.032, 4.879, 20.297], [3.126, 7.904, 14.87], [2.953, 10.138, 22.093], [9.477, 8.41, 20.525], [1.703, 10.131, 23.678], [1.703, 6.63, 23.672], [6.953, 6.631, 23.68], [1.399, 6.623, 17.276], [8.285, 2.932, 19.904], [4.369, 8.383, 22.574], [8.475, 10.138, 20.0], [2.997, 8.383, 24.044], [5.426, 1.512, 18.77], [5.486, 8.206, 18.875], [4.136, 4.842, 20.414], [6.949, 3.131, 23.677], [7.984, 9.773, 15.236], [2.753, 3.065, 19.958], [1.847, 8.266, 16.403], [0.554, 1.382, 24.104], [9.134, 2.662, 18.151], [2.997, 4.881, 24.042], [9.616, 1.381, 22.577], [7.66, 2.768, 16.56], [5.806, 8.385, 24.105], [5.479, 3.13, 22.286], [6.266, 1.25, 16.969], [4.122, 1.461, 20.444], [7.026, 1.163, 19.879], [8.748, 8.534, 16.846], [2.955, 6.633, 22.088], [0.103, 9.08, 15.995], [5.481, 6.633, 22.29], [4.364, 1.381, 22.577], [0.556, 4.884, 24.102], [1.672, 4.825, 19.561], [8.204, 10.132, 22.093], [6.952, 10.132, 23.676], [9.615, 4.882, 22.577], [8.247, 8.381, 24.05], [2.687, 6.677, 19.972], [0.556, 8.379, 24.103], [5.171, 4.935, 18.576], [8.275, 6.83, 19.978], [6.626, 3.427, 18.715], [9.05, 7.079, 18.177], [0.948, 3.534, 16.621], [4.033, 3.105, 18.362], [8.203, 6.632, 22.094], [0.231, 6.631, 22.283], [5.804, 4.881, 24.101], [6.364, 3.248, 14.994], [6.476, 6.298, 19.215], [4.368, 4.881, 22.572], [5.803, 1.381, 24.103], [2.95, 3.127, 22.089], [2.995, 1.383, 24.052], [1.268, 1.603, 14.698], [8.201, 3.135, 22.092], [1.773, 1.386, 19.359], [5.483, 10.132, 22.284], [7.043, 8.642, 19.988], [5.942, 9.791, 15.509], [9.21, 8.9, 13.644], [10.528, 3.268, 14.731], [7.231, 5.745, 14.881], [9.143, 1.932, 15.586], [6.631, 8.703, 17.238], [1.745, 0.886, 12.581], [3.692, 9.096, 10.377], [0.043, 5.061, 17.882], [2.221, 9.755, 17.655], [4.259, 5.557, 14.056], [1.728, 8.358, 19.874], [4.015, 6.739, 18.426], [5.411, 5.107, 16.602], [9.136, 0.372, 12.896], [8.405, 4.625, 16.266], [8.662, 7.18, 15.335], [4.4, 3.831, 15.267], [0.41, 1.03, 17.219]]}, "run_times": ["melt and quench of 2 cells with the learned potential PET-MAD, 64 runs (164 atoms): 2,636 to 8,797 s each on 4 vCPUs (AMD EPYC, Intel Xeon).", "r²SCAN relaxation, 127 runs (164 atoms): 116 to 1,249 s each on 16 vCPUs (AMD EPYC, Intel Xeon).", "HSE06 single point, 4 runs (164 atoms): 659 to 1,110 s each on 16 vCPUs (Intel Xeon)."]}